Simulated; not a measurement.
{"material": "amorphous Hf₀.₅Ti₀.₅O₁.₇₁N₀.₁₉ on GaN", "family": "amorphous insulators on GaN and silicon carbide", "design": {"channel": "GaN", "host": "Hf", "guest": "Ti", "share": 0.5, "nitrogen": 0.1}, "what": "one cell of amorphous Hf₀.₅Ti₀.₅O₁.₇₁N₀.₁₉", "formula": "Hf17Ti17N6O59", "method": "Quenched from the melt with the learned potential PET-MAD, which also gave the vibrations, and relaxed with its cell in r²SCAN (our DFT code). The gap with vibrations is from one snapshot, so its difference from the gap at rest is noisy. A gap is at Γ. It passes over one filled level for every 20 anions, and up to as many empty ones that are spread over fewer than ten atoms. The optical permittivity is from r²SCAN in VASP.", "check_against_measurements": {"summary": "Barriers for holes were compared with 18 photoemission values from three groups, mostly of simple oxides on GaN. A change of insulator within one group's values was 0.63 eV off, against 1.03 eV for predicting no change, but among the metal oxides alone it was hardly better than predicting no change. Barriers for electrons failed the same check (1.6 eV off, no better than no change), and oxynitrides, the interface's own dipole and the other properties are unchecked.", "properties": {"barrier for holes": {"bar": "missed, with an error in a change of 0.63 eV, where 0.5 was allowed and predicting no change gives 1.03", "least_change_taken_as_resolved": "0.65 eV"}}, "failed": {"barrier for electrons": "an error in a change of 1.63 eV, against a bar of 0.50 and 1.60 for predicting no change"}}, "known_limit": "Against 12 measured cases on GaN and SiC, ten of this method's conduction edges were within about 0.8 eV, as often high as low. MgO's was about 3 eV too low, and that of an oxide of Al and Ti 1.5 eV too high. So a change in the barrier for electrons between insulators was no better than predicting none.", "caveats": ["By our own rule, a cell is partly crystallised if its cations' strongest Bragg peak is over half a perfect crystal's. Glassy ones have 0.15 to 0.4 of it, and some lie between.", "The hybrid's gaps of these glasses can miss those of real films by about 2 eV either way. Silica's is 9.9 eV against a measured 8.9 (Afanas'ev and Stesmans, 2000), and MgO's barriers on GaN are 2.3 eV for holes and 0.1 for electrons, against a measured 1.2 and 2.8 (Supardan and colleagues, 2019)."], "quench_ps": 13.8, "partly_crystallised": false, "density_g_cm3": 6.594, "optical_permittivity_zz": 5.018, "gap_ev": {"r2scan": 2.902, "hse06": 3.957, "dielectric_dependent_pbe0": 4.274, "dielectric_dependent_pbe0_with_vibrations": 4.303}, "cations": {"Hf": {"anions_around": 6.471, "median_bond_angstrom": 2.111}, "Ti": {"anions_around": 5.529, "median_bond_angstrom": 1.95}}, "largest_force_left_ev_angstrom": 0.045, "structure_from_learned_potential": {"lattice_angstrom": [[10.703, 0.0, 0.0], [0.0, 10.703, 0.0], [0.0, 0.0, 10.703]], "sites_fractional": [["O", 0.2632, 0.2102, 0.1851], ["Ti", 0.8475, 0.8178, 0.1294], ["N", 0.1931, 0.9416, 0.233], ["O", 0.804, 0.6702, 0.196], ["Ti", 0.4901, 0.4432, 0.6242], ["Ti", 0.0125, 0.2306, 0.7493], ["N", 0.8768, 0.9048, 0.2767], ["Ti", 0.7387, 0.5051, 0.9209], ["O", 0.8366, 0.601, 0.6774], ["O", 0.7491, 0.8601, 0.7871], ["Hf", 0.3538, 0.3055, 0.335], ["O", 0.3019, 0.4348, 0.7043], ["O", 0.4178, 0.5909, 0.9275], ["O", 0.4623, 0.9594, 0.6323], ["O", 0.1671, 0.4683, 0.1379], ["Hf", 0.6176, 0.069, 0.2324], ["Hf", 0.299, 0.5967, 0.0789], ["Ti", 0.6486, 0.2961, 0.4351], ["O", 0.021, 0.6916, 0.3657], ["Hf", 0.3995, 0.967, 0.8068], ["O", 0.7942, 0.7361, 0.4598], ["O", 0.6593, 0.9387, 0.3559], ["O", 0.5182, 0.2059, 0.314], ["Hf", 0.8416, 0.5896, 0.3563], ["N", 0.2767, 0.026, 0.9588], ["O", 0.6275, 0.6044, 0.3497], ["O", 0.6, 0.773, 0.5713], ["O", 0.4718, 0.685, 0.1408], ["O", 0.1651, 0.5785, 0.9135], ["Ti", 0.1351, 0.4453, 0.5956], ["O", 0.0074, 0.4901, 0.4875], ["O", 0.2818, 0.0979, 0.7157], ["Hf", 0.8667, 0.3166, 0.2449], ["N", 0.0154, 0.1074, 0.8801], ["N", 0.7979, 0.4043, 0.4368], ["O", 0.2669, 0.7829, 0.0465], ["O", 0.1333, 0.3166, 0.8814], ["O", 0.0549, 0.8231, 0.867], ["O", 0.0259, 0.2468, 0.3079], ["Ti", 0.8453, 0.4334, 0.6078], ["Ti", 0.0469, 0.8533, 0.3017], ["Hf", 0.6604, 0.2165, 0.7488], ["Hf", 0.1205, 0.9217, 0.021], ["O", 0.5532, 0.0775, 0.8517], ["O", 0.8103, 0.9519, 0.567], ["O", 0.0275, 0.0727, 0.123], ["Ti", 0.3581, 0.1273, 0.0613], ["O", 0.7694, 0.1619, 0.3332], ["Hf", 0.9265, 0.9541, 0.781], ["Ti", 0.8991, 0.1248, 0.0056], ["O", 0.48, 0.2935, 0.7218], ["O", 0.0235, 0.7908, 0.1315], ["O", 0.8752, 0.9327, 0.9827], ["O", 0.6449, 0.5436, 0.0587], ["O", 0.6741, 0.3814, 0.2378], ["O", 0.654, 0.63, 0.8481], ["O", 0.2326, 0.8921, 0.5192], ["Ti", 0.6772, 0.9594, 0.925], ["Hf", 0.3937, 0.8085, 0.5681], ["O", 0.0312, 0.0173, 0.4085], ["O", 0.6801, 0.8229, 0.0527], ["O", 0.7813, 0.0897, 0.8365], ["Hf", 0.0062, 0.6501, 0.7778], ["O", 0.4102, 0.4482, 0.2077], ["O", 0.8496, 0.2731, 0.6869], ["O", 0.5207, 0.8499, 0.8995], ["O", 0.7074, 0.082, 0.071], ["Hf", 0.302, 0.2658, 0.7985], ["Ti", 0.5706, 0.5137, 0.2116], ["O", 0.4567, 0.9987, 0.1581], ["O", 0.25, 0.1611, 0.4129], ["O", 0.6941, 0.3555, 0.8707], ["O", 0.251, 0.6664, 0.2599], ["O", 0.9544, 0.4846, 0.236], ["Ti", 0.6229, 0.773, 0.4071], ["O", 0.2343, 0.4313, 0.4288], ["Hf", 0.0417, 0.4264, 0.0018], ["O", 0.952, 0.7967, 0.6663], ["Ti", 0.8434, 0.0094, 0.4148], ["O", 0.4841, 0.381, 0.4639], ["O", 0.9135, 0.5522, 0.929], ["O", 0.3896, 0.2601, 0.9625], ["O", 0.0135, 0.0737, 0.6527], ["O", 0.4302, 0.6117, 0.6281], ["Ti", 0.5647, 0.7028, 0.9798], ["Hf", 0.3049, 0.6169, 0.7794], ["Ti", 0.1281, 0.1186, 0.2658], ["Hf", 0.1759, 0.0625, 0.555], ["O", 0.1446, 0.2684, 0.6315], ["Hf", 0.1235, 0.5382, 0.3168], ["O", 0.0044, 0.4369, 0.7183], ["O", 0.319, 0.8, 0.7513], ["O", 0.6583, 0.4295, 0.6316], ["O", 0.653, 0.1883, 0.5577], ["O", 0.4471, 0.8026, 0.3795], ["Hf", 0.3504, 0.8374, 0.2151], ["O", 0.15, 0.6169, 0.6598], ["Ti", 0.7779, 0.7746, 0.634], ["N", 0.9049, 0.2985, 0.0549]]}, "structure_after_r2scan": {"lattice_angstrom": [[10.812, -0.012, -0.081], [-0.012, 10.533, 0.091], [-0.081, 0.091, 10.783]], "sites_fractional": [["O", 0.2618, 0.2141, 0.1855], ["Ti", 0.8485, 0.8175, 0.1286], ["N", 0.1963, 0.9427, 0.2348], ["O", 0.8063, 0.6676, 0.1981], ["Ti", 0.4892, 0.4428, 0.6271], ["Ti", 0.0121, 0.2307, 0.747], ["N", 0.8792, 0.9085, 0.2721], ["Ti", 0.7417, 0.5018, 0.9255], ["O", 0.8351, 0.6011, 0.6722], ["O", 0.7464, 0.862, 0.7845], ["Hf", 0.3536, 0.3053, 0.3379], ["O", 0.299, 0.4333, 0.704], ["O", 0.4157, 0.5909, 0.9298], ["O", 0.4687, 0.9601, 0.6387], ["O", 0.1642, 0.4694, 0.1379], ["Hf", 0.6182, 0.0755, 0.2321], ["Hf", 0.2988, 0.5966, 0.0794], ["Ti", 0.6434, 0.3019, 0.4425], ["O", 0.0241, 0.6943, 0.3668], ["Hf", 0.4001, 0.9666, 0.8072], ["O", 0.7927, 0.7403, 0.4573], ["O", 0.6569, 0.9322, 0.3422], ["O", 0.5148, 0.2056, 0.3208], ["Hf", 0.8467, 0.5916, 0.3609], ["N", 0.275, 0.0346, 0.9553], ["O", 0.629, 0.6012, 0.3486], ["O", 0.6017, 0.7719, 0.5692], ["O", 0.4736, 0.685, 0.1407], ["O", 0.1658, 0.5789, 0.9136], ["Ti", 0.1346, 0.4464, 0.5937], ["O", 0.0059, 0.4929, 0.4877], ["O", 0.2845, 0.0984, 0.7118], ["Hf", 0.8643, 0.3168, 0.2471], ["N", 0.0085, 0.1117, 0.8791], ["N", 0.7982, 0.4031, 0.4381], ["O", 0.2674, 0.7868, 0.0478], ["O", 0.1362, 0.3162, 0.8811], ["O", 0.055, 0.8248, 0.8671], ["O", 0.0196, 0.2386, 0.3076], ["Ti", 0.8464, 0.4335, 0.607], ["Ti", 0.0494, 0.8556, 0.2981], ["Hf", 0.6591, 0.2159, 0.7465], ["Hf", 0.1221, 0.9212, 0.0191], ["O", 0.5533, 0.0787, 0.8531], ["O", 0.8061, 0.9553, 0.5621], ["O", 0.0317, 0.0713, 0.119], ["Ti", 0.3557, 0.1325, 0.0619], ["O", 0.7691, 0.1591, 0.3357], ["Hf", 0.9233, 0.9543, 0.7839], ["Ti", 0.8971, 0.1264, 0.008], ["O", 0.4789, 0.294, 0.7254], ["O", 0.0237, 0.7905, 0.1316], ["O", 0.8762, 0.9312, 0.9819], ["O", 0.645, 0.5378, 0.06], ["O", 0.6706, 0.3755, 0.2418], ["O", 0.6561, 0.6265, 0.8504], ["O", 0.2403, 0.8953, 0.5221], ["Ti", 0.6768, 0.9586, 0.923], ["Hf", 0.3997, 0.81, 0.5705], ["O", 0.0331, 0.0113, 0.411], ["O", 0.6844, 0.8162, 0.0473], ["O", 0.7784, 0.0903, 0.8392], ["Hf", 0.0058, 0.6495, 0.7741], ["O", 0.4098, 0.4473, 0.2082], ["O", 0.8492, 0.2705, 0.6863], ["O", 0.5205, 0.8486, 0.902], ["O", 0.7102, 0.0796, 0.0731], ["Hf", 0.3017, 0.2634, 0.8019], ["Ti", 0.5702, 0.512, 0.2114], ["O", 0.4571, 0.003, 0.1572], ["O", 0.2464, 0.1618, 0.4118], ["O", 0.6962, 0.3548, 0.8672], ["O", 0.2524, 0.6664, 0.2573], ["O", 0.9543, 0.4842, 0.2417], ["Ti", 0.6205, 0.7695, 0.4043], ["O", 0.2308, 0.432, 0.4284], ["Hf", 0.0454, 0.4253, 0.9983], ["O", 0.9482, 0.7998, 0.6678], ["Ti", 0.8501, 0.0095, 0.4106], ["O", 0.4778, 0.3822, 0.4682], ["O", 0.9151, 0.5509, 0.9248], ["O", 0.3924, 0.2672, 0.9648], ["O", 0.0155, 0.0697, 0.6555], ["O", 0.4307, 0.612, 0.6332], ["Ti", 0.5658, 0.698, 0.9803], ["Hf", 0.3033, 0.6143, 0.7804], ["Ti", 0.1315, 0.1198, 0.2635], ["Hf", 0.1736, 0.0624, 0.5556], ["O", 0.1416, 0.2687, 0.6287], ["Hf", 0.1236, 0.5401, 0.3147], ["O", 0.0049, 0.4372, 0.7169], ["O", 0.321, 0.7998, 0.7512], ["O", 0.657, 0.4219, 0.6246], ["O", 0.6488, 0.184, 0.5584], ["O", 0.4453, 0.8, 0.3814], ["Hf", 0.3537, 0.8396, 0.2161], ["O", 0.1492, 0.6193, 0.6603], ["Ti", 0.7753, 0.7801, 0.6294], ["N", 0.9054, 0.3008, 0.0576]]}, "run_times": ["r²SCAN and HSE06 on the channel's crystal in our DFT code (4 atoms): 11 s on 16 vCPUs (Intel Xeon).", "melt, quench and vibrations of the glass with PET-MAD, 6 runs (99 atoms): 1,106 to 1,254 s each on 4 vCPUs (Intel Xeon).", "r²SCAN relaxation of the glass in our DFT code, 6 runs (99 atoms): 275 to 883 s each on 16 vCPUs (AMD EPYC, Intel Xeon).", "levels of the glass in our DFT code, once with HSE06 and twice with dielectric-dependent PBE0, 6 runs (99 atoms): 352 to 771 s each on 16 vCPUs (AMD EPYC).", "melt and quench of the insulator on the channel with PET-MAD, 10 runs (287 atoms): 1,051 to 2,146 s each on 16 vCPUs (AMD EPYC, Intel Xeon).", "r²SCAN relaxation of the stack in our DFT code, 10 runs (377 atoms): 441 to 1,042 s each on 16 vCPUs (AMD EPYC, Intel Xeon)."]}